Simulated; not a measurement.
{"formula": "PdAuSb", "space_group": "I4mm", "property": "Mössbauer parameters", "of": {"nucleus": "197Au"}, "method": {"name": "r²SCAN", "program": "dft", "known_error": "Those of linear gold(I) were 11 to 38% too small, and those of square-planar gold(III) up to 1.9 mm/s off, most of all where the measured one is near zero."}, "notes": ["Spin–orbit coupling is left out, which can move the gradients at and beside Au and Sb. In our tests it moved some heavy elements' by next to nothing, and Bi's in Bi₂Se₃ by over half."], "structure": {"cell": {"a": 3.633, "c": 8.533}, "sites": [["Pd", "2a", 0, 0, 0], ["Au", "2a", 0, 0, 0.3324], ["Sb", "2a", 0, 0, 0.6532]], "relaxed_in": "r²SCAN", "starting_structure": "a calculated one from the Alexandria database"}, "values": {"sites": {"Au": {"isomer_shift_mm_per_s": null, "quadrupole_splitting_mm_per_s": -1.39, "Vzz_1e21_V_per_m2": -13.1, "asymmetry": 0, "Vzz_axis": "along c (along its bonds to Pd and Sb)"}}}, "ground_state": {"method": "r²SCAN", "program": "dft", "energy_above_hull_meV_per_atom": 133, "magnetic_order": "none"}, "notes_on_the_results": {"notes": ["The parameters are for atoms at rest. Velocities are for the γ ray of 77.3 keV. The splitting has the sign of eQVzz, for the ground level's tabulated quadrupole moment Q of +547 mb (Stone, IAEA, INDC(NDS)-0833, 2021).", "At Au the isomer shift comes out as +1.40 mm/s.", "By Löwdin's projections in the DFT code, Au's d orbitals hold 9.70 electrons, and dxy + dx²−y² − (dxz + dyz)/2 − dz² is +0.05, with z along the axis of Vzz. These counts move charge from anions to cations, so they compare only between sites with like neighbours, and to about 0.03 electron. A positive imbalance makes Vzz more positive, but uneven p orbitals, which aren't counted, often outweigh it.", "The isomer shift is against a source in Pt, from the density at the nucleus by a straight line that is fitted to the measured shifts of 12 sites. It misses those by nearly a fifth of their range, so the shift isn't given as a value."]}, "run_times": {"this_property": ["r²SCAN single point with electric field gradients (3 atoms, 18,432 k-points): 3.1 min on 4 vCPUs (Intel Xeon).", "r²SCAN single point with electric field gradients on a coarser k-mesh as a check (3 atoms, 6,912 k-points): 58 s on 4 vCPUs (Intel Xeon).", "r²SCAN single point (3 atoms, 3,888 k-points): 43 s on 4 vCPUs (Intel Xeon).", "Together these used 19 vCPU-minutes."]}}